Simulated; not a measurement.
{"formula": "CoPtGe", "space_group": "P2_1/m", "property": "magnetocrystalline anisotropy and orbital moments", "method": {"name": "r²SCAN with spin–orbit coupling, in the projected form, by second variation, summed by tetrahedra", "program": "dft", "known_error": "On 20 ferromagnetic metals in our tests, given their measured structures and orders, it had the measured easy direction for 16 and the anisotropy constant within a factor of two for 10, but another order can reverse its sign. r²SCAN has no unique form for spins that can tilt. On 60 random magnets with small cells, in the DFT code but with smearing, older PAW data and coarser k-meshes, the spin–orbit part in its multicollinear form, which we trust less, differed from the projected form's by a median of 21%, and had the other sign for 6. In the projected form, second variation came within 10% of self-consistent runs for 56 of the 58 of those that had both."}, "notes": ["These values belong to the calculated collinear order, which may well not be the real one, and another order would have others.", "The anisotropy field is 2K/M, the magnetic hardness is √(K/μ₀M²), and the bound on the energy product is for a coercivity as large as that field.", "With so heavy an element, second variation can be a third off a self-consistent result.", "An element's sites are numbered as they come in the structure.", "The remaining notes are on the crystal's structure and ground state.", "r²SCAN puts the magnetic metals Cr, Fe and Co too low in energy beside many of their compounds, so one that has been made can seem unstable, most of all where that element is among its competing phases.", "r²SCAN can give a metal moments that are too large, or that the real one lacks, and can choose the wrong order."], "caution": "The crystal's structure or ground state is in some doubt; see the notes after the results.", "structure": {"cell": {"a": 3.852, "b": 3.649, "c": 5.986, "beta": 100}, "sites": [["Co", "2e", 0.2283, 0.25, 0.4994], ["Pt", "2e", 0.8129, 0.25, 0.8402], ["Ge", "2e", 0.6617, 0.25, 0.2272]], "relaxed_in": "r²SCAN", "starting_structure": "a calculated one from the Alexandria database"}, "values": {"anisotropy_constant_MJ_per_m3": 1.03, "anisotropy_energy_meV_per_magnetic_atom": 0.27, "easy_axis": "[201]", "hard_axis": "b", "direction_is_clear_of_the_k_point_error": true, "anisotropy_field_T": 6.4, "magnetic_hardness_parameter": 2.81, "bound_on_the_energy_product_kJ_per_m3": 33, "spin_magnetisation_T": 0.41, "orbital_moments_μB": {"spins along [201]": {"Co": 0.062, "Pt": 0.009, "Ge": 0.0}, "spins along [1 0 −0.94]": {"Co": 0.054, "Pt": 0.012, "Ge": 0.002}}}, "ground_state": {"method": "r²SCAN", "program": "dft", "energy_above_hull_meV_per_atom": 117, "magnetic_order": "ferromagnetic", "kind_of_order_is_decided_in_this_method": false}, "notes_on_the_results": {"notes": ["Spin–orbit coupling is added to the collinear state by second variation. In r²SCAN the spin moments within atomic spheres are Co 1.55, Pt 0.05, Ge −0.05 μB.", "The easiest direction is [201]. Spins along [1 0 −0.94] cost 0.267 meV per magnetic atom more, and along b, the hardest, 0.847. The barrier between the first two is K = 1.03 MJ/m³, to within about 0.08 from the k-points and how they are summed.", "In meV per magnetic atom, the energy along [1 0 −0.94] less that along [201] is made of +0.261 from spin–orbit coupling in second variation with smearing, +0.003 from removing the smearing and +0.003 from the dipolar fields between the atoms (without a sample's shape). Half the change in each element's spin–orbit energy is Co +0.150, Pt +0.102, Ge −0.034. That splits what two elements cause together equally between them, and would add up to the first part if second order were exact.", "Orbital moments are means over a site's atoms, projected on orthogonalised (Löwdin) atomic orbitals, in second variation, and positive where parallel to the atom's spin.", "The dipolar part is summed over the spin density of the run without spin–orbit coupling. It leaves out each atom's field on itself, taking an atom to be all the points that lie nearest to it.", "In its projected form, r²SCAN sees the spin density only along the direction that is being tested, so a tilt of the spins away from that direction has no exchange field.", "The finest k-mesh has 6,750 points. The directions' energies are summed on it by tetrahedra, which have no smearing but converge more slowly with the k-mesh. The density, the spin and orbital moments and the elements' shares have a Gaussian smearing of 0.1 eV. The PAW data and the cutoff, of 627 eV, are the defaults of the DFT code.", "The anisotropy is for 0 K, and includes the dipolar energy. We haven't tested the orbital moments against measurements. The anisotropy belongs to the distorted crystal, and can be quite different in space group P4/nmm, with which the relaxation began.", "The remaining notes are on the crystal's structure and ground state.", "The crystal's relaxation began in space group P4/nmm with 6 atoms in the primitive cell, and didn't keep that symmetry.", "The magnetic order is undecided, since the lowest states are too close to rank with confidence."]}, "run_times": {"this_property": ["r²SCAN single point (12 atoms, 250 k-points, spin-polarised): 82 s on 8 vCPUs (Intel Xeon).", "NumPy and SciPy, dipolar sum over the spin density: 6 s on 8 vCPUs (Intel Xeon).", "r²SCAN single point with force-theorem magnetic anisotropy, continued from the converged state, 2 runs (12 atoms, 250 k-points, spin-polarised): 13 min (2,000-point k-mesh for the non-self-consistent bands) and 32 min (6,750-point k-mesh for the non-self-consistent bands) on 8 vCPUs (Intel Xeon).", "Together these used 6.2 vCPU-hours."]}}